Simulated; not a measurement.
{"formula": "KClO3", "space_group": "P2_1/m", "property": "a structure, formation energy and energy above competing phases from up to four learned potentials", "method": {"name": "a look by learned potentials, starting from the crystal as relaxed in r²SCAN", "program": "UPET 0.3.1; MACE 0.3.16; ASE 3.30", "run_in": "the learned potential PET-MAD", "as_run": ["Learned potentials relaxed the crystal again, with its symmetry kept, so the structure and all values here come from their relaxations and not from DFT's. They give no moments and no gap. This is PET-MAD's structure."], "in_general": "Up to four learned potentials, and not DFT, relax the crystal, its elements and its likeliest competing phases: PET-MAD 1.6 and PET-OMATPES, which learned r²SCAN, and PET-OMat and MACE-MPA-0, which learned PBE. The first that suits it gives the values. None has dispersion or tells magnetic orders apart. For nine in ten dense, nonmagnetic crystals, volume was within 1% of r²SCAN's, and energy above competing phases within 25 meV per atom. ASE relaxes each structure, and our own scripts compare their energies. A gas is taken as a solid, with a fixed correction to r²SCAN's gas in the potentials that learned that functional."}, "notes": ["potential | learned from | space group | volume (Å³ per atom) | formation energy (eV per atom) | height above the lowest mixture (meV per atom) | height above the formula's lowest other listed structure (meV per atom)", "Fixed settings of the potentials' relaxations of a crystal and its competing phases, unless a run says otherwise: BFGS moves the atoms and the cell together, in steps of up to 0.15 Å, until the forces are under 0.003 eV/Å or ten energies in a row lie within 0.04 meV per atom. It stops after 300 steps, or fewer in a cell of over 20 atoms, and has then settled only if its energy moved by under 2 meV per atom in the last fifth of those steps."], "structure": {"cell": {"a": 4.657, "b": 5.57, "c": 6.904, "beta": 107.95}, "sites": [["K", "2e", 0.1481, 0.25, 0.2896], ["Cl", "2e", 0.4469, 0.25, 0.8259], ["O", "2e", 0.7829, 0.25, 0.8808], ["O", "4f", 0.3385, 0.0351, 0.6949]], "relaxed_in": "r²SCAN", "starting_structure": "a measured one from the Crystallography Open Database"}, "values": {"volume_in_a_learned_potential_at_its_own_relaxed_structure_in_Å³_per_atom": 17.1, "formation_energy_in_a_learned_potential_at_its_own_relaxed_structures_in_eV_per_atom": -0.808, "energy_above_competing_phases_in_a_learned_potential_at_its_own_relaxed_structures_in_meV_per_atom": 113}, "notes_on_the_results": {"notes": ["Learned potentials relaxed the crystal again, with its symmetry kept, so the structure and all values here come from their relaxations and not from DFT's. They give no moments and no gap. This is PET-MAD's structure.", "Relaxed KClO₃: space group P2_1/m, 10 atoms in the primitive cell, 17.10 Å³ per atom, 2.38 g/cm³", "{\"group\": \"P2_1/m\", \"cell\": {\"a\": 4.614, \"b\": 5.595, \"c\": 6.977, \"beta\": 108.27}, \"sites\": [[\"K\", \"2e\", 0.1442, 0.25, 0.2898], [\"Cl\", \"2e\", 0.4459, 0.25, 0.8224], [\"O\", \"2e\", 0.7862, 0.25, 0.8823], [\"O\", \"4f\", 0.3395, 0.0361, 0.6916]]}", "Neighbours: K has 9 O at 2.78 to 3.10 Å. Cl has 3 O at 1.49 Å. O1 has 1 Cl at 1.49 Å and 3 K (1 at 2.81 and 2 at 3.10 Å). O2 has 1 Cl at 1.49 Å and 3 K (1 at 2.78, 1 at 2.84 and 1 at 2.92 Å).", "PET-MAD | r²SCAN | P2_1/m | 17.10 | −0.808 | 113 | 1", "PET-OMATPES | r²SCAN | P2_1/m | 16.80 | −0.804 | 121 | 0", "PET-OMat | PBE | P2_1/m | 18.77 | −0.734 | 49 | 0", "MACE-MPA-0 | PBE | P2_1/m | 19.13 | −0.682 | 101 | 1", "Each potential's energies are on its own scale. It relaxed the elements too, and the listed phases that were likeliest to compete: 7 compounds of other formulas and 3 other structures of this formula. In PET-MAD the energy above these competing phases is 113 meV per atom, which is the height above the mixture. The crystal lies within 5 meV per atom of the lowest other listed structure in that potential, which counts as a tie.", "In PET-MAD, PET-OMATPES and PET-OMat, the lowest mixture is 60% elemental O (based on a solid in space group C2/m) and 40% KCl (from the Materials Project, space group Fm-3m), by atoms. In MACE-MPA-0, it is 60% elemental O (based on a solid in space group Cmmm, relaxed from C2/m) and 40% KCl (from the Materials Project, space group Fm-3m), by atoms. In each potential, the formula's lowest other listed structure is KClO₃ (from the Materials Project, space group Pnma).", "The two that learned PBE differ by over 40 meV per atom in a height, although their atoms are arranged alike, so at least one of them is far off here. In PET-OMat and MACE-MPA-0, which learned PBE, the volume is at least 9% larger than in PET-MAD and PET-OMATPES, which learned r²SCAN, where about 2% is usual.", "Relaxing the crystal took 25 steps in PET-MAD, 23 steps in PET-OMATPES (from PET-MAD's result), 34 steps in PET-OMat and 33 steps in MACE-MPA-0."]}, "run_times": {"this_calculation": ["The learned potentials MACE-MPA-0, PET-MAD, PET-OMat and PET-OMATPES, relaxation in each, 16 runs: from 24 s (8 atoms) to 89 s (20 atoms) on 4 vCPUs (AMD EPYC), summing to 13 min."]}}